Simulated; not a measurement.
{"formula": "BaV2O5(SeO3)", "space_group": "Pnma", "property": "relaxed structure and ground state", "method": {"name": "LDA", "program": "dft", "in_general": "The crystal is relaxed with density functional theory in a plane-wave PAW code, using LDA, the local density approximation, with spin. DFT starts from a learned potential's guess (PET-MAD or PET-OMat) where that lies near the starting structure, and from the starting structure too where the guess goes far. A few collinear magnetic orders are tried wherever a moment survives, and the relaxation keeps the starting symmetry unless such an order lowers it. All this is at 0 K, for perfectly ordered crystals, without zero-point energy, spin–orbit coupling, a Hubbard U or long-range dispersion forces.", "caveats": ["Its PAW files were made for PBE, and in tests two programs' LDA formation energies typically differed by 0.01 eV per atom, and by 0.02 in oxides."]}, "structure": {"cell": {"a": 13.581, "b": 5.303, "c": 8.723}, "sites": [["Ba", "4c", 0.0792, 0.25, 0.1872], ["V", "4c", 0.2861, 0.25, 0.4295], ["V", "4c", 0.3457, 0.25, 0.0195], ["Se", "4c", 0.0983, 0.25, 0.7646], ["O", "4c", 0.2775, 0.25, 0.1785], ["O", "4c", 0.3016, 0.25, 0.6099], ["O", "4c", 0.4598, 0.25, 0.0773], ["O", "4c", 0.4769, 0.25, 0.7421], ["O", "8d", 0.1114, 0.0039, 0.8971], ["O", "8d", 0.1888, 0.0148, 0.4111]], "relaxed_in": "LDA", "starting_structure": "a measured one from the Crystallography Open Database", "before_relaxation": {"space_group": "Pnma", "cell": {"a": 13.929, "b": 5.379, "c": 8.985}, "sites": [["Ba", "4c", 0.0768, 0.25, 0.1924], ["V", "4c", 0.2851, 0.25, 0.4332], ["V", "4c", 0.3419, 0.25, 0.0232], ["Se", "4c", 0.1009, 0.25, 0.779], ["O", "4c", 0.2772, 0.25, 0.18], ["O", "4c", 0.3011, 0.25, 0.6082], ["O", "4c", 0.4542, 0.25, 0.073], ["O", "4c", 0.4826, 0.25, 0.74], ["O", "8d", 0.1099, 0.0047, 0.9034], ["O", "8d", 0.1913, 0.0127, 0.4135]]}}, "values": {"volume_Å3_per_atom": 13.09, "density_g_per_cm3": 4.72, "formation_energy_eV_per_atom": -2.423, "band_gap_eV": 1.85, "least_direct_gap_eV": 1.95, "magnetic_order": "none"}, "measured": ["Measured at an unlisted temperature: a = 13.929 Å, b = 5.379 Å and c = 8.985 Å (Yeon et al., Inorganic Chemistry, 2011; COD 4327889). The relaxed volume is 6.7% smaller. In the measured cell, the relaxed fractional coordinates put every atom within 0.14 Å of its measured place."], "notes_on_the_results": {"notes": ["Relaxed BaV₂O₅(SeO₃): space group Pnma, 48 atoms in the primitive cell, 13.09 Å³ per atom, 4.72 g/cm³", "Neighbours: Ba has 12 O at 2.62 to 3.18 Å. V1 has 6 O (1 at 1.59, 4 at 1.82 to 1.96 and 1 at 2.19 Å) [VO₆ octahedron, uneven bonds, angles 83 to 101°]. V2 has 4 O (1 at 1.63, 1 at 1.67 and 2 at 1.76 Å) [VO₄ tetrahedron, angles 106 to 115°]. Se has 3 O (1 at 1.65 and 2 at 1.75 Å) [SeO₃ trigonal pyramid]. O1 has 2 V at 1.67 and 2.19 Å (143° apart) and 1 Ba at 2.69 Å. O2 has 1 V at 1.59 Å and 2 Ba at 3.18 Å. O3 has 1 V at 1.63 Å and 1 Ba at 2.62 Å. O4 has 1 Se at 1.65 Å and 2 Ba at 2.80 Å. O5 has 1 Se at 1.75 Å, 1 V at 1.96 Å (Se–O–V 133°) and 2 Ba at 2.88 and 3.01 Å. O6 has 2 V at 1.76 and 1.82 Å (134° apart) and 1 Ba at 2.75 Å. The shortest V–V distance is 3.29 Å and Ba–V 3.52 Å.", "DFT ends in this structure both from the starting structure and from a learned potential's guess.", "Formation energy: −2.423 eV per atom, from bcc Ba (space group Im-3m), bcc V (space group Im-3m), trigonal Se (space group P3_121) and O₂ molecules.", "Magnetism: no moments survive from a start with parallel spins.", "Band gap (LDA): 1.85 eV, indirect, from the zone-boundary point k = (0, 0.5, 0.5) to Γ. The least direct gap is 1.95 eV, at Γ. Here k is in the reciprocal axes of the conventional cell."]}, "run_times": {"this_calculation": ["The learned potential PET-OMat, first guess at the structure, which DFT may not use (48 atoms): 17 s on 4 vCPUs (AMD EPYC).", "LDA single point, 2 runs (48 atoms, 16 k-points, spin-polarised): 79 to 84 s each on 4 vCPUs (AMD EPYC).", "LDA single point (48 atoms, 60 k-points): 19 s on 16 vCPUs (Intel Xeon).", "LDA relaxation, 2 runs (48 atoms): 26 s (12 k-points, 9 steps) and 34 s (16 k-points, 11 steps) on 16 vCPUs (AMD EPYC).", "LDA single point with band energies, 2 runs (48 atoms, 16 k-points): 10 s (bands at 10 k-points) and 26 s (bands at 47 k-points) on 16 vCPUs.", "Together these used 43 vCPU-minutes."]}}